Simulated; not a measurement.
{"material": "amorphous Si₄O₅N₂", "defect": "interstitial C", "method": "These results are calculated by density functional theory, in the hybrid HSE06 unless a key names another functional. The film is modelled by 6 periodic cells, with no surface, which were chosen from 32 for a low energy, a wide gap and few dangling bonds. First learned NEP potentials quenched them from the melt at about 4 K/ps and a chosen density, with springs against gas molecules, and the learned PET-MAD-S 1.6 annealed those. r²SCAN then aged each by keeping whichever of over 100 local disturbances lowered it, and r²SCAN+rVV10 relaxed it to zero stress. Plain r²SCAN then relaxed its atoms once more. Each site is a random hollow of a cell. The film only relaxes about the defect, and isn't melted or annealed with it, so an impurity that was there during growth may be bonded otherwise. The search can move the defect by a bond or more, and to another place at each charge. Our plane-wave PAW DFT code relaxed each charge at fixed volume and spin, first in r²SCAN (500 eV) from distorted starts and from the neighbouring charges' structures, and then in HSE06 (450 eV) from the best of those, at the k-point (¼, ¼, ¼), with Γ too for the band edges. Spin–orbit coupling and zero-point motion are left out. Charged cells have Kumagai and Oba's correction, and vertical levels that of Gake et al., both in our own code, with the film's dielectric constants from perturbation theory in r²SCAN, at Γ in one to three of its cells.", "known_error": "In our tests, mostly on vacancies, H and main-group guests in oxides and nitrides, a site's thermodynamic level in HSE06 moved by 0.05 eV in VASP at the same structures (root mean square), by 0.2 in a cell four times as large, and by 0.2 with 60% more starts, which moved a mean of six sites by 0.1. Most hardly moved, and a few by 1 eV or more. Those starts moved HSE06's vertical levels by 0.4 eV, and formation energies in both HSE06 and r²SCAN by 0.2, apart from two sites in Si₃N₄. Where we compared them, HSE06's gaps of such cells lay from about 1.5 eV under measured ones (SiO₂ and AlN) to about 1 over (Nb₂O₅), so whether a level near an edge is in a real film's gap isn't settled.", "check_against_measurements": "We found no measured level of an identified defect in an amorphous nitride. In HSE06, eleven vertical levels in amorphous oxides were 0.9 eV from measured absorption, photoemission and detrapping energies (root mean square), which misses our bar of 0.6, though an absorption also has the attraction that these leave out. The error in a change was 1.2 eV, against 2.1 for predicting none. HSE06's thermodynamic levels in two silicate glasses failed against redox potentials in melts: under 80% of pairs were in order, and changes were worse than predicting none. A melt compensates each charge and these cells don't, and the errors follow the defect's charge, by about 1 eV for each unit.", "warnings": ["Some of these results are doubtful; see the notes after them."], "definitions": "A level is the Fermi level at which two relaxed charges are equal in energy, whatever barrier lies between them. A vertical level keeps the atoms of its first charge, and has no attraction between electron and hole. Each method's edges are its own highest filled and lowest empty levels of the same cell with nothing added. They can be tail states, and they and the film's own traps can lie on the miscoordinated atoms that a fast quench leaves. U is the level at which a charge gains an electron less that at which it loses one. It is given only at sites where every carrier is on or beside the defect, and the spin on the C changes in both steps with no bond between anions made or broken, so its mean needn't be the difference of the mean levels. A carrier counts as spread if under about half of it lies in a sphere of 15 atoms' volume. So small a cell can't hold a shallow, hydrogen-like state. A state with no unpaired electron is spin-restricted. Each method has its own state of each charge, which is the lowest that it found, except that one with a spread carrier has to be 0.7 eV lower to count, and one with a carrier trapped elsewhere 0.5 eV. Charges that weren't tried can be lower, as the film itself can trap further carriers. A bond is any contact within 0.45 Å of the covalent radii's sum that no third atom bridges at over 80°. Formation energies have the Fermi level at the method's own valence edge, and exchange atoms with graphite. They leave out what the glass itself gained, where undoing the defect shows a gain. If the C held all the change, its formal valence would be the charge. An atom's spin or share is that in its Voronoi cell.", "charges_tried": ["+2", "+1", "0", "−1", "−2"], "charges_left_out_as_too_large_for_the_cell": ["+4", "+3", "−3", "−4"], "site": "2 of 6", "place_angstrom": [4.1, 8.44, 10.8], "the_host_cells_atoms_by_number_of_bonds_in_r2scan": {"N": {"3": 20}, "O": {"2": 50}, "Si": {"4": 40}}, "structure_before_relaxing_made_from_the_r2scan_host": {"lattice_angstrom": [[11.634, -0.256, 0.171], [-0.246, 10.845, -0.217], [0.17, -0.221, 11.274]], "positions_angstrom": {"N1": [8.32, 10.47, 7.7], "N2": [6.98, 2.44, 10.48], "N3": [9.08, 9.71, 2.35], "N4": [3.96, 1.21, 9.97], "N5": [8.33, 8.08, 0.65], "N6": [2.62, 1.89, 1.25], "N7": [1.81, 10.09, 5.14], "N8": [1.41, 1.36, 3.61], "N9": [5.89, -0.08, 9.21], "N10": [10.74, 10.32, 4.77], "N11": [5.42, 3.19, 5.36], "N12": [10.48, 3.26, 8.0], "N13": [1.07, 9.55, 2.85], "N14": [8.21, -0.28, 4.99], "N15": [11.22, 9.08, 0.45], "N16": [10.86, 7.43, 2.22], "N17": [5.6, 4.95, 9.58], "N18": [10.18, 1.37, 3.58], "N19": [5.34, 3.08, 8.09], "N20": [-0.11, 7.8, 4.72], "O21": [5.24, 10.31, 4.9], "O22": [11.15, 0.43, 7.83], "O23": [4.52, 2.61, 2.85], "O24": [7.87, 3.74, 8.15], "O25": [1.38, 0.36, 10.49], "O26": [5.9, 7.86, 4.61], "O27": [11.75, 2.07, 5.91], "O28": [9.12, 4.36, 5.88], "O29": [1.71, 5.86, 5.17], "O30": [5.25, 1.02, 0.85], "O31": [6.88, 5.55, 5.53], "O32": [10.81, 0.75, 0.96], "O33": [8.95, 2.41, 1.3], "O34": [11.31, 6.09, 7.1], "O35": [4.63, 5.37, 6.89], "O36": [10.32, 8.5, 7.99], "O37": [0.43, 4.8, 9.52], "O38": [9.09, 1.88, 6.39], "O39": [10.16, 10.27, 9.82], "O40": [7.41, 8.49, 9.22], "O41": [11.44, 5.17, 3.67], "O42": [3.54, 6.33, 0.11], "O43": [1.93, 2.99, 10.53], "O44": [6.6, 1.35, 3.65], "O45": [4.68, 5.6, 4.21], "O46": [3.8, 8.44, 5.98], "O47": [1.3, 2.67, 8.06], "O48": [5.39, 4.92, 1.01], "O49": [9.62, 3.59, 10.44], "O50": [6.78, 3.88, 3.09], "O51": [9.83, 5.87, 9.06], "O52": [6.67, 6.44, 2.63], "O53": [2.02, 3.88, 3.31], "O54": [6.73, 1.18, 6.71], "O55": [2.93, 9.96, 7.92], "O56": [6.09, 7.11, 11.06], "O57": [4.26, 7.54, 2.4], "O58": [2.06, 6.27, 2.49], "O59": [3.76, 0.11, 2.95], "O60": [8.78, 6.82, 6.79], "O61": [7.9, 4.72, 0.89], "O62": [6.95, 9.66, 11.48], "O63": [6.14, 9.01, 7.02], "O64": [4.24, 1.04, 7.07], "O65": [9.13, 6.36, 4.19], "O66": [6.45, 9.67, 2.68], "O67": [0.09, 3.08, 1.82], "O68": [2.95, 4.62, 8.71], "O69": [2.01, 8.18, 0.84], "O70": [1.51, 8.06, 6.86], "Si71": [2.51, 9.27, 6.49], "Si72": [5.29, 8.89, 5.67], "Si73": [1.54, 2.6, 2.43], "Si74": [11.56, 1.11, 4.63], "Si75": [6.72, -0.16, 4.16], "Si76": [0.34, 9.4, 4.43], "Si77": [10.49, 4.37, 9.31], "Si78": [3.0, 7.06, 1.46], "Si79": [7.26, 8.17, 10.78], "Si80": [9.61, -0.23, 3.99], "Si81": [10.37, 1.9, 1.97], "Si82": [0.77, 6.97, 5.93], "Si83": [4.51, 4.57, 8.3], "Si84": [0.61, 8.67, 1.5], "Si85": [8.27, 3.31, 0.14], "Si86": [5.83, 2.75, 3.75], "Si87": [5.39, 4.93, 5.53], "Si88": [6.72, 4.99, 1.93], "Si89": [8.46, 5.8, 5.57], "Si90": [2.5, 1.51, 10.84], "Si91": [2.34, -0.09, 3.72], "Si92": [1.65, 3.8, 9.18], "Si93": [5.25, 5.72, 11.05], "Si94": [8.2, 0.55, 6.51], "Si95": [1.43, 5.33, 3.64], "Si96": [11.58, -0.48, 11.16], "Si97": [4.25, 0.28, 8.54], "Si98": [6.59, 3.53, 9.15], "Si99": [11.54, 2.0, 7.51], "Si100": [5.68, 1.1, 10.53], "Si101": [7.59, 9.44, 1.58], "Si102": [9.94, 10.1, 8.23], "Si103": [10.06, 6.89, 7.78], "Si104": [6.86, 9.72, 8.29], "Si105": [9.06, 3.33, 7.1], "Si106": [5.33, 6.9, 3.45], "Si107": [5.42, 2.12, 6.72], "Si108": [4.08, 1.36, 1.93], "Si109": [10.67, 6.61, 3.7], "Si110": [9.84, 8.48, 1.32], "C111": [4.1, 8.44, 10.8]}}, "gap_in_hse06_ev": 5.33, "gap_in_r2scan_ev": 4.35, "levels": [{"charges": "+2/+1", "above_valence_edge_in_hse06_ev": 1.86, "below_conduction_edge_in_hse06_ev": 3.47, "above_valence_edge_in_r2scan_ev": 1.19}, {"charges": "+1/0", "above_valence_edge_in_hse06_ev": 1.28, "below_conduction_edge_in_hse06_ev": 4.05, "above_valence_edge_in_r2scan_ev": 0.73}, {"charges": "0/−1", "above_valence_edge_in_hse06_ev": 3.36, "below_conduction_edge_in_hse06_ev": 1.97, "above_valence_edge_in_r2scan_ev": 2.65}, {"charges": "−1/−2", "above_valence_edge_in_hse06_ev": 4.0, "below_conduction_edge_in_hse06_ev": 1.33, "above_valence_edge_in_r2scan_ev": 3.34}, {"charges": "+2/0", "above_valence_edge_in_hse06_ev": 1.57, "below_conduction_edge_in_hse06_ev": 3.76, "above_valence_edge_in_r2scan_ev": 0.96}], "vertical_levels": [{"from_charge": "+2", "to_charge": "+1", "above_valence_edge_in_hse06_ev": 3.49, "below_conduction_edge_in_hse06_ev": 1.84}, {"from_charge": "+1", "to_charge": "0", "above_valence_edge_in_hse06_ev": 3.58, "below_conduction_edge_in_hse06_ev": 1.75}, {"from_charge": "0", "to_charge": "−1", "above_valence_edge_in_hse06_ev": 5.02, "below_conduction_edge_in_hse06_ev": 0.31}, {"from_charge": "−1", "to_charge": "0", "above_valence_edge_in_hse06_ev": 1.07, "below_conduction_edge_in_hse06_ev": 4.25}, {"from_charge": "−1", "to_charge": "−2", "above_valence_edge_in_hse06_ev": 5.2, "below_conduction_edge_in_hse06_ev": 0.12}, {"from_charge": "−2", "to_charge": "−1", "above_valence_edge_in_hse06_ev": 2.68, "below_conduction_edge_in_hse06_ev": 2.65}], "u_by_charge_in_hse06_ev": {"+1": -0.58, "0": 2.08, "−1": 0.64}, "states_in_hse06": [{"charge": "+2", "unpaired_electrons": 0, "carriers": "on or beside the defect", "lowest_of_the_charges_tried_at_fermi_levels": "below 1.57 eV", "formation_energy_in_r2scan_ev": 0.13, "correction_included_in_hse06_ev": 1.2, "bonds_of_the_added_C": "N at 1.15, Si at 1.91 Å", "unpaired_electrons_tried_in_either_method": [0, 2], "starts": {"HSE06": 1, "r²SCAN": 34}, "largest_force_ev_per_angstrom": 0.017, "relaxed_positions_of_atoms_that_moved_over_0.15_angstrom": {"N1": [8.5, 10.0, 7.43], "N2": [7.45, 2.72, 10.79], "N4": [3.42, 1.32, 9.67], "N5": [8.04, 8.7, 0.4], "N6": [2.64, 2.11, 1.22], "N7": [1.89, 9.92, 4.76], "N9": [6.45, -1.3, 10.24], "N11": [5.69, 3.15, 5.52], "N13": [0.93, 9.53, 2.55], "N15": [10.94, 9.06, 0.35], "N16": [10.58, 7.37, 2.08], "N17": [5.72, 4.87, 9.68], "N19": [5.59, 2.92, 8.29], "N20": [-0.16, 7.81, 4.51], "O23": [4.44, 2.61, 3.12], "O24": [8.05, 3.82, 8.42], "O25": [1.2, 0.32, 10.83], "O26": [4.91, 7.79, 4.68], "O28": [9.06, 4.46, 6.13], "O29": [1.73, 5.96, 4.92], "O30": [5.26, 1.51, 0.91], "O31": [6.82, 5.73, 5.66], "O32": [10.43, 0.81, 0.96], "O33": [9.13, 2.92, 1.58], "O34": [11.33, 6.13, 6.86], "O35": [4.68, 5.2, 7.04], "O36": [10.57, 8.49, 8.03], "O37": [0.65, 4.9, 9.19], "O38": [8.85, 1.82, 6.67], "O39": [10.07, 10.39, 9.75], "O40": [7.7, 7.8, 8.95], "O41": [11.27, 5.13, 3.64], "O42": [3.49, 6.2, -0.02], "O43": [1.45, 2.92, 10.56], "O45": [4.62, 5.34, 4.31], "O46": [3.88, 9.2, 6.7], "O47": [1.49, 2.48, 7.99], "O49": [9.95, 3.99, 10.63], "O51": [10.01, 5.91, 8.95], "O52": [6.41, 6.54, 2.84], "O53": [1.9, 3.8, 3.47], "O54": [6.56, 0.82, 6.96], "O55": [1.87, 10.65, 7.43], "O57": [3.9, 7.24, 2.35], "O58": [1.75, 5.93, 2.14], "O59": [3.72, 0.11, 2.67], "O60": [8.78, 7.1, 6.81], "O61": [8.0, 5.15, 1.08], "O62": [7.63, 11.2, 12.01], "O63": [6.41, 8.52, 6.66], "O64": [3.93, 1.48, 6.91], "O66": [6.36, 9.83, 2.51], "O68": [3.14, 4.33, 8.88], "O69": [1.73, 7.93, 0.63], "O70": [1.58, 8.1, 6.62], "Si71": [2.32, 9.52, 6.35], "Si72": [5.12, 8.94, 5.75], "Si76": [0.32, 9.37, 4.16], "Si77": [10.69, 4.44, 9.28], "Si78": [2.74, 6.84, 1.27], "Si79": [7.14, 8.05, 10.45], "Si82": [0.81, 7.04, 5.69], "Si83": [4.67, 4.37, 8.43], "Si84": [0.39, 8.57, 1.28], "Si85": [8.61, 3.81, 0.37], "Si88": [6.7, 5.15, 2.07], "Si90": [2.3, 1.54, 10.87], "Si91": [2.31, -0.18, 3.41], "Si94": [8.08, 0.39, 6.57], "Si95": [1.27, 5.25, 3.51], "Si96": [11.33, -0.43, 11.24], "Si97": [2.92, 1.11, 8.15], "Si98": [6.77, 3.52, 9.36], "Si100": [6.83, 1.29, 11.45], "Si101": [7.61, 9.98, 1.5], "Si103": [10.28, 6.94, 7.75], "Si104": [7.78, 8.44, 7.45], "Si105": [9.07, 3.3, 7.27], "Si106": [4.93, 6.74, 3.5], "Si107": [5.46, 2.03, 6.86], "Si108": [4.05, 1.56, 1.96], "Si109": [10.54, 6.58, 3.6], "Si110": [9.59, 8.55, 1.28], "C111": [6.18, 10.69, 10.04]}}, {"charge": "+1", "unpaired_electrons": 1, "carriers": "on or beside the defect", "formation_energy_in_r2scan_ev": 1.32, "correction_included_in_hse06_ev": 0.36, "bonds_of_the_added_C": "N at 1.24, Si at 1.87 Å", "atoms_with_most_spin": [{"atom": "C111", "spin": 0.73}], "unpaired_electrons_tried_in_either_method": [1], "starts": {"HSE06": 1, "r²SCAN": 34}, "largest_force_ev_per_angstrom": 0.035, "relaxed_positions_of_atoms_that_moved_over_0.15_angstrom": {"N1": [8.42, 10.17, 7.56], "N2": [7.43, 2.71, 10.8], "N4": [3.42, 1.33, 9.67], "N5": [8.06, 8.69, 0.47], "N6": [2.65, 2.1, 1.22], "N7": [1.87, 9.94, 4.78], "N9": [6.74, -1.21, 9.8], "N11": [5.64, 3.19, 5.51], "N13": [0.92, 9.54, 2.58], "N15": [10.95, 9.06, 0.38], "N16": [10.61, 7.37, 2.1], "N17": [5.74, 4.92, 9.69], "N19": [5.57, 2.97, 8.29], "N20": [-0.16, 7.79, 4.55], "O23": [4.46, 2.6, 3.08], "O24": [8.05, 3.81, 8.41], "O25": [1.2, 0.33, 10.83], "O26": [5.02, 7.85, 4.74], "O28": [9.04, 4.35, 6.02], "O29": [1.76, 5.98, 4.96], "O30": [5.25, 1.41, 0.87], "O31": [6.85, 5.71, 5.62], "O32": [10.44, 0.81, 0.97], "O33": [9.14, 2.91, 1.59], "O34": [11.42, 6.12, 6.95], "O35": [4.69, 5.25, 7.03], "O36": [10.53, 8.51, 7.96], "O37": [0.65, 4.91, 9.23], "O38": [8.9, 1.84, 6.65], "O40": [7.81, 7.77, 8.99], "O43": [1.47, 2.94, 10.58], "O45": [4.63, 5.41, 4.31], "O46": [3.83, 9.27, 6.71], "O47": [1.49, 2.5, 8.01], "O48": [5.46, 5.06, 1.08], "O49": [9.94, 3.97, 10.63], "O51": [10.02, 5.94, 8.98], "O52": [6.45, 6.59, 2.85], "O53": [1.94, 3.81, 3.47], "O54": [6.55, 0.9, 6.92], "O55": [1.83, 10.71, 7.43], "O57": [3.95, 7.33, 2.39], "O58": [1.84, 5.96, 2.18], "O59": [3.71, 0.1, 2.69], "O60": [8.91, 6.89, 6.72], "O61": [8.02, 5.15, 1.09], "O62": [7.62, 11.16, 12.01], "O63": [6.3, 8.7, 6.84], "O64": [3.91, 1.52, 6.91], "O66": [6.37, 9.85, 2.56], "O68": [3.14, 4.37, 8.88], "O69": [1.76, 7.97, 0.66], "O70": [1.57, 8.13, 6.63], "Si71": [2.28, 9.56, 6.37], "Si72": [5.1, 9.03, 5.79], "Si76": [0.31, 9.36, 4.19], "Si77": [10.69, 4.48, 9.28], "Si78": [2.79, 6.9, 1.31], "Si79": [7.2, 8.12, 10.47], "Si82": [0.81, 7.04, 5.74], "Si83": [4.68, 4.43, 8.44], "Si84": [0.4, 8.57, 1.31], "Si85": [8.59, 3.79, 0.37], "Si88": [6.73, 5.19, 2.07], "Si90": [2.3, 1.55, 10.88], "Si91": [2.29, -0.17, 3.43], "Si94": [8.09, 0.46, 6.59], "Si95": [1.33, 5.28, 3.54], "Si96": [11.34, -0.43, 11.25], "Si97": [2.9, 1.16, 8.15], "Si98": [6.77, 3.53, 9.37], "Si100": [6.82, 1.2, 11.38], "Si101": [7.62, 9.98, 1.54], "Si103": [10.22, 6.93, 7.7], "Si104": [7.29, 9.0, 8.03], "Si105": [9.08, 3.32, 7.25], "Si106": [4.98, 6.81, 3.53], "Si108": [4.06, 1.53, 1.94], "Si109": [10.56, 6.56, 3.61], "Si110": [9.62, 8.55, 1.33], "C111": [6.31, 10.85, 9.75]}}, {"charge": "0", "unpaired_electrons": 0, "carriers": "on or beside the defect", "lowest_of_the_charges_tried_at_fermi_levels": "above 1.57 eV and below 3.36 eV", "formation_energy_in_r2scan_ev": 2.06, "bonds_of_the_added_C": "N at 1.28, Si at 1.93, Si at 1.96 Å", "unpaired_electrons_tried_in_either_method": [0, 2], "starts": {"HSE06": 1, "r²SCAN": 34}, "largest_force_ev_per_angstrom": 0.045, "relaxed_positions_of_atoms_that_moved_over_0.15_angstrom": {"N1": [8.4, 10.31, 7.64], "N2": [7.45, 2.6, 10.7], "N4": [3.4, 1.38, 9.62], "N5": [8.13, 8.57, 0.52], "N6": [2.69, 2.11, 1.19], "N7": [1.87, 9.95, 4.76], "N9": [6.53, -1.34, 11.03], "N11": [5.6, 3.18, 5.48], "N13": [0.95, 9.53, 2.56], "N15": [10.99, 9.04, 0.38], "N16": [10.65, 7.36, 2.11], "N17": [5.69, 4.78, 9.73], "N19": [5.54, 2.91, 8.25], "N20": [-0.15, 7.79, 4.54], "O23": [4.53, 2.56, 3.0], "O24": [8.0, 3.8, 8.33], "O25": [1.27, 0.28, 10.82], "O26": [5.23, 7.87, 4.78], "O29": [1.73, 5.94, 5.03], "O30": [5.28, 1.35, 0.76], "O31": [6.85, 5.68, 5.61], "O32": [10.55, 0.81, 0.97], "O33": [9.19, 2.91, 1.54], "O34": [11.37, 6.15, 6.97], "O35": [4.7, 5.21, 7.05], "O36": [10.46, 8.53, 7.96], "O37": [0.62, 4.9, 9.22], "O38": [8.91, 1.87, 6.55], "O40": [7.52, 8.03, 9.08], "O43": [1.43, 2.92, 10.56], "O45": [4.6, 5.46, 4.34], "O46": [3.8, 9.23, 6.64], "O47": [1.46, 2.5, 7.98], "O48": [5.39, 4.81, 1.17], "O49": [9.9, 3.95, 10.58], "O51": [9.97, 5.95, 8.97], "O52": [6.45, 6.52, 2.8], "O53": [1.99, 3.82, 3.46], "O54": [6.57, 0.92, 6.88], "O55": [1.82, 10.7, 7.42], "O56": [6.17, 6.84, 11.2], "O57": [3.98, 7.37, 2.45], "O58": [1.85, 6.03, 2.27], "O59": [3.72, 0.09, 2.63], "O61": [7.94, 5.05, 1.02], "O62": [7.72, 11.25, 12.04], "O64": [3.88, 1.49, 6.86], "O66": [6.4, 9.84, 2.54], "O68": [3.1, 4.37, 8.86], "O69": [1.8, 7.95, 0.67], "O70": [1.54, 8.15, 6.64], "Si71": [2.27, 9.57, 6.34], "Si72": [5.15, 9.08, 5.81], "Si76": [0.32, 9.36, 4.16], "Si77": [10.65, 4.48, 9.25], "Si78": [2.83, 6.91, 1.37], "Si79": [7.11, 7.99, 10.66], "Si82": [0.78, 7.04, 5.76], "Si83": [4.65, 4.37, 8.44], "Si84": [0.43, 8.55, 1.3], "Si85": [8.56, 3.71, 0.31], "Si88": [6.7, 5.1, 2.07], "Si90": [2.31, 1.55, 10.85], "Si91": [2.32, -0.16, 3.4], "Si93": [5.25, 5.53, 11.16], "Si96": [11.4, -0.45, 11.25], "Si97": [2.88, 1.16, 8.11], "Si98": [6.75, 3.45, 9.33], "Si100": [6.85, 1.03, 11.23], "Si101": [7.59, 9.97, 1.43], "Si104": [7.1, 9.4, 8.28], "Si106": [5.04, 6.84, 3.56], "Si108": [4.12, 1.5, 1.85], "Si110": [9.64, 8.55, 1.35], "C111": [6.42, 10.34, 9.85]}}, {"charge": "−1", "unpaired_electrons": 1, "carriers": "on or beside the defect", "lowest_of_the_charges_tried_at_fermi_levels": "above 3.36 eV and below 4.00 eV", "formation_energy_in_r2scan_ev": 4.71, "correction_included_in_hse06_ev": 0.27, "bonds_of_the_added_C": "N at 1.42, Si at 1.86, Si at 1.98 Å", "atoms_with_most_spin": [{"atom": "C111", "spin": 0.65}, {"atom": "N9", "spin": 0.16, "from_the_added_atom_angstrom": 1.4, "bonds": "C at 1.42, Si at 1.74, Si at 1.87 Å"}], "unpaired_electrons_tried_in_either_method": [1, 3], "starts": {"HSE06": 1, "r²SCAN": 36}, "largest_force_ev_per_angstrom": 0.023, "relaxed_positions_of_atoms_that_moved_over_0.15_angstrom": {"N1": [8.33, 10.33, 7.61], "N2": [7.3, 2.52, 10.68], "N4": [3.81, 0.9, 9.99], "N5": [8.05, 8.77, 0.47], "N7": [1.81, 9.97, 5.0], "N9": [5.84, -0.69, 9.01], "N11": [5.42, 3.25, 5.5], "N13": [0.93, 9.51, 2.75], "N15": [11.01, 9.12, 0.42], "N16": [10.6, 7.42, 2.12], "N19": [5.43, 3.05, 8.24], "O23": [4.31, 2.49, 3.17], "O24": [7.94, 3.72, 8.32], "O25": [1.21, 0.39, 10.63], "O26": [5.78, 7.99, 4.29], "O29": [1.64, 5.86, 5.01], "O30": [5.34, 1.37, 1.1], "O32": [10.52, 0.81, 0.95], "O33": [9.13, 2.84, 1.54], "O37": [0.58, 4.85, 9.47], "O38": [9.12, 1.86, 6.54], "O40": [7.45, 8.17, 9.01], "O41": [11.33, 5.16, 3.54], "O42": [3.48, 6.37, -0.04], "O44": [6.64, 1.51, 3.8], "O49": [9.83, 3.81, 10.57], "O50": [6.56, 3.9, 3.03], "O51": [9.97, 5.94, 9.06], "O55": [2.85, 9.9, 7.8], "O56": [5.97, 7.29, 11.03], "O57": [4.06, 7.43, 2.32], "O58": [1.93, 6.08, 2.26], "O59": [3.71, -0.02, 2.83], "O61": [7.88, 4.93, 0.91], "O62": [7.69, 11.24, 12.01], "O63": [6.39, 8.73, 6.64], "O66": [6.4, 9.98, 2.54], "O69": [1.77, 8.07, 0.74], "O70": [1.51, 7.99, 6.71], "Si72": [5.29, 8.89, 5.5], "Si77": [10.64, 4.45, 9.32], "Si78": [2.83, 6.99, 1.32], "Si79": [6.98, 8.48, 10.55], "Si84": [0.4, 8.64, 1.4], "Si85": [8.48, 3.56, 0.26], "Si86": [5.71, 2.81, 3.87], "Si91": [2.29, -0.19, 3.61], "Si95": [1.32, 5.28, 3.51], "Si96": [11.4, -0.41, 11.19], "Si97": [4.2, 0.13, 8.61], "Si98": [6.66, 3.49, 9.33], "Si100": [6.69, 0.93, 11.3], "Si101": [7.66, 10.07, 1.54], "Si104": [6.93, 9.36, 8.01], "Si106": [5.18, 6.87, 3.34], "Si109": [10.54, 6.59, 3.61], "Si110": [9.6, 8.6, 1.29], "C111": [6.15, 10.22, 10.1]}}, {"charge": "−2", "unpaired_electrons": 0, "carriers": "on or beside the defect", "lowest_of_the_charges_tried_at_fermi_levels": "above 4.00 eV", "formation_energy_in_r2scan_ev": 8.05, "correction_included_in_hse06_ev": 1.23, "bonds_of_the_added_C": "N at 1.53, Si at 1.81, Si at 1.90 Å", "unpaired_electrons_tried_in_either_method": [0, 2], "starts": {"HSE06": 1, "r²SCAN": 28}, "largest_force_ev_per_angstrom": 0.01, "relaxed_positions_of_atoms_that_moved_over_0.15_angstrom": {"N2": [7.34, 2.51, 10.68], "N4": [3.77, 0.99, 9.95], "N5": [8.05, 8.75, 0.45], "N7": [1.85, 9.94, 4.97], "N9": [5.71, -0.69, 8.96], "N13": [0.94, 9.5, 2.72], "N15": [11.01, 9.09, 0.41], "N16": [10.6, 7.4, 2.11], "N19": [5.45, 3.02, 8.24], "N20": [-0.19, 7.76, 4.59], "O23": [4.35, 2.46, 3.13], "O24": [7.95, 3.71, 8.3], "O25": [1.23, 0.36, 10.67], "O26": [5.75, 7.96, 4.39], "O29": [1.64, 5.85, 5.02], "O30": [5.36, 1.36, 1.03], "O32": [10.55, 0.79, 0.97], "O33": [9.17, 2.85, 1.54], "O37": [0.58, 4.87, 9.44], "O40": [7.39, 8.09, 8.99], "O41": [11.34, 5.15, 3.55], "O44": [6.66, 1.49, 3.79], "O46": [3.91, 8.5, 6.09], "O49": [9.84, 3.84, 10.57], "O50": [6.58, 3.9, 3.07], "O55": [2.7, 9.99, 7.82], "O56": [6.0, 7.25, 11.06], "O57": [4.05, 7.43, 2.36], "O58": [1.94, 6.05, 2.28], "O59": [3.71, -0.02, 2.78], "O61": [7.9, 4.92, 0.95], "O62": [7.71, 11.24, 12.06], "O63": [6.49, 8.83, 6.68], "O66": [6.41, 9.94, 2.56], "O68": [3.08, 4.52, 8.81], "O69": [1.78, 8.03, 0.75], "O70": [1.52, 7.99, 6.69], "Si77": [10.63, 4.46, 9.31], "Si78": [2.85, 6.97, 1.34], "Si79": [6.95, 8.5, 10.52], "Si83": [4.63, 4.5, 8.41], "Si84": [0.4, 8.61, 1.39], "Si85": [8.49, 3.56, 0.26], "Si86": [5.73, 2.78, 3.87], "Si91": [2.32, -0.2, 3.58], "Si95": [1.32, 5.26, 3.53], "Si96": [11.41, -0.43, 11.21], "Si97": [4.17, 0.13, 8.63], "Si98": [6.68, 3.46, 9.34], "Si100": [6.76, 0.85, 11.25], "Si101": [7.66, 10.04, 1.53], "Si104": [6.9, 9.45, 8.16], "Si106": [5.18, 6.87, 3.4], "Si109": [10.54, 6.58, 3.61], "Si110": [9.6, 8.58, 1.28], "C111": [6.28, 10.21, 10.03]}}], "notes_on_the_results": {"warnings": ["HSE06 often shares a hole between two O in silica, as at five of our six sites of Al there, where spin resonance finds it on one."]}}